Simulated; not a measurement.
{"formula": "Cd5(BO3)3Cl", "space_group": "Cm", "property": "spin–orbit splittings at the band edges", "method": {"name": "r²SCAN with spin–orbit coupling", "program": "dft", "known_error": "In our tests on 11 semiconductors with no atom heavier than tellurium, r²SCAN's split-off energies were typically 5% under the measured ones (in Carrier and Wei, arXiv:cond-mat/0403409), while its gaps are usually too narrow, and its spin splittings have had only one test against measurement (Sakano et al., arXiv:1205.3005)."}, "notes": ["The bands, and so the gap, were made self-consistent with spin–orbit coupling, with no atom moved.", "Coordinates of k are in the reciprocal axes of the conventional cell.", "The remaining notes are on the crystal's structure and ground state.", "The gap of an oxide of Zn, Cd, In or tetravalent Sn in r²SCAN is often half the real one."], "values": {"r²SCAN_gap_without_the_coupling_eV": 2.44, "r²SCAN_gap_with_the_coupling_eV": 2.43, "valence_top_at": "near k = (0.03, 0.03, 0.42)", "conduction_bottom_at": "Γ", "valence_spin_splitting_meV": 4, "valence_spin_splitting_coefficient_α_eV_Å": "under 0.05", "conduction_spin_splitting_meV": 0, "conduction_spin_splitting_coefficient_α_eV_Å": "under 0.05"}, "structure": {"cell": {"a": 8.208, "b": 16.065, "c": 3.487, "beta": 99.17}, "sites": [["Cd", "2a", 0, 0, 0], ["Cd", "4b", 0.0722, 0.3716, 0.2532], ["Cd", "4b", 0.1982, 0.1755, 0.6018], ["B", "2a", 0.332, 0, 0.6603], ["B", "4b", 0.3796, 0.3012, 0.0217], ["O", "2a", 0.1619, 0, 0.564], ["O", "4b", 0.0181, 0.1479, 0.0365], ["O", "4b", 0.2271, 0.3202, 0.8112], ["O", "4b", 0.3892, 0.2278, 0.2287], ["O", "4b", 0.4101, 0.076, 0.7047], ["Cl", "2a", 0.7615, 0, 0.3975]], "relaxed_in": "r²SCAN", "starting_structure": "a measured one from the Crystallography Open Database"}, "ground_state": {"method": "r²SCAN", "program": "dft", "energy_above_hull_meV_per_atom": 4, "magnetic_order": "none"}, "notes_on_the_results": {"notes": ["Without the coupling, neither edge is a threefold level that lies clear of the other bands, so no split-off energy is given.", "Spins at the valence edge: the band's two branches lie 3.6 meV apart. The edge lies 0.151 Å⁻¹ from the zone-boundary point k = (0, 0, 0.5), where time reversal makes them meet, and 1.5 meV higher than the band there. Near that point they have no splitting that is linear in k, or one with a coefficient under 0.05 eV Å. The fit gives about 0.020, which is too small to be resolved here.", "Spins at the conduction edge: the band's two branches lie within 1 meV of each other. Near Γ they have no splitting that is linear in k, or one with a coefficient under 0.05 eV Å."]}, "run_times": {"this_property": ["r²SCAN+SOC single point with band energies (18 atoms, 48 k-points, with a search for the band edges over many further k-points): 60 s on 16 vCPUs (AMD EPYC)."]}}